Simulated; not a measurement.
{"formula": "Zn2Te3O8", "space_group": "C2/c", "property": "infrared spectrum", "method": {"name": "r²SCAN, from the harmonic vibrations at Γ and the Born charges", "program": "dft", "known_error": "In our tests of r²SCAN on 200 measured infrared and Raman lines of 41 crystals, half of the frequencies were within 1.6% and nine in ten within 7%, soft ones worst, but no intensity was compared with a measurement."}, "notes": ["By symmetry, the optical modes are 19Ag + 20Bg, seen in Raman spectra alone; and 18Au + 18Bu, seen in infrared spectra alone.", "Only a few kinds of bond are examined in naming a mode's motion, so it may also stretch others.", "The lines are at their harmonic, transverse frequencies. Stability away from Γ wasn't calculated. Intensities are areas, averaged over directions and for a mole of the formula as it's written. A relative one has the largest as 100, and is null where symmetry forbids the line. Brackets give the direction of the field that is absorbed. Only the main shares of the kinetic energy are given.", "The values leave out spin–orbit coupling.", "The remaining notes are on the crystal's structure and ground state.", "The gap in r²SCAN is typically 20 to 30% too narrow, by our tests."], "structure": {"cell": {"a": 12.696, "b": 5.192, "c": 11.833, "beta": 99.71}, "sites": [["Zn", "8f", 0.2275, 0.2197, 0.3427], ["Te", "4e", 0, 0.8664, 0.25], ["Te", "8f", 0.1368, 0.2035, 0.0534], ["O", "8f", 0.0815, 0.0908, 0.3545], ["O", "8f", 0.1133, 0.1037, 0.6411], ["O", "8f", 0.1971, 0.388, 0.1863], ["O", "8f", 0.2355, 0.5179, 0.4624]], "relaxed_in": "r²SCAN", "starting_structure": "a measured one from the Crystallography Open Database"}, "values": {"infrared_active_lines": 36, "strongest_line_cm-1": 207, "its_intensity_km_per_mol": 1463, "total_intensity_km_per_mol": 9620, "highest_polar_longitudinal_frequency_cm-1": 761, "lines": [{"frequency_cm-1": 46, "symmetry": "Ag", "relative_intensity": null, "raman_active": true, "kinetic_energy": "Te 54%, Zn 26%, O 21%"}, {"frequency_cm-1": 57, "symmetry": "Bu (⊥ b)", "relative_intensity": 0, "raman_active": false, "kinetic_energy": "Te 58%, O 32%"}, {"frequency_cm-1": 59, "symmetry": "Bg", "relative_intensity": null, "raman_active": true, "kinetic_energy": "Te 46%, Zn 32%, O 22%"}, {"frequency_cm-1": 73, "symmetry": "Au (∥ b)", "relative_intensity": 0, "raman_active": false, "kinetic_energy": "Te 61%, O 28%"}, {"frequency_cm-1": 79, "symmetry": "Bg", "relative_intensity": null, "raman_active": true, "kinetic_energy": "Te 77%"}, {"frequency_cm-1": 91, "symmetry": "Bg", "relative_intensity": null, "raman_active": true, "kinetic_energy": "Te 59%, Zn 30%"}, {"frequency_cm-1": 98, "symmetry": "Au (∥ b)", "relative_intensity": 0, "raman_active": false, "kinetic_energy": "Te 67%, O 19%"}, {"frequency_cm-1": 101, "symmetry": "Bu (⊥ b)", "relative_intensity": 4, "raman_active": false, "kinetic_energy": "Zn 43%, Te 43%"}, {"frequency_cm-1": 106, "symmetry": "Ag", "relative_intensity": null, "raman_active": true, "kinetic_energy": "Te 47%, Zn 41%"}, {"frequency_cm-1": 111, "symmetry": "Ag", "relative_intensity": null, "raman_active": true, "kinetic_energy": "Te 38%, Zn 36%, O 26%"}, {"frequency_cm-1": 118, "symmetry": "Bg", "relative_intensity": null, "raman_active": true, "kinetic_energy": "Te 65%, O 32%"}, {"frequency_cm-1": 120, "symmetry": "Bu (⊥ b)", "relative_intensity": 13, "raman_active": false, "kinetic_energy": "O 58%, Te 35%"}, {"frequency_cm-1": 124, "symmetry": "Au (∥ b)", "relative_intensity": 0, "raman_active": false, "kinetic_energy": "Zn 58%, Te 23%, O 19%"}, {"frequency_cm-1": 126, "symmetry": "Bg", "relative_intensity": null, "raman_active": true, "kinetic_energy": "Zn 42%, O 33%, Te 25%"}, {"frequency_cm-1": 128, "symmetry": "Ag", "relative_intensity": null, "raman_active": true, "kinetic_energy": "Te 46%, Zn 33%, O 21%"}, {"frequency_cm-1": 133, "symmetry": "Bu (⊥ b)", "relative_intensity": 11, "raman_active": false, "kinetic_energy": "O 45%, Zn 32%, Te 23%"}, {"frequency_cm-1": 139, "symmetry": "Au (∥ b)", "relative_intensity": 3, "raman_active": false, "kinetic_energy": "Te 41%, Zn 33%, O 26%"}, {"frequency_cm-1": 141, "symmetry": "Bu (⊥ b)", "relative_intensity": 16, "raman_active": false, "kinetic_energy": "Te 50%, O 28%, Zn 22%"}, {"frequency_cm-1": 149, "symmetry": "Bg", "relative_intensity": null, "raman_active": true, "kinetic_energy": "O 59%, Zn 21%, Te 19%"}, {"frequency_cm-1": 160, "symmetry": "Au (∥ b)", "relative_intensity": 9, "raman_active": false, "kinetic_energy": "Zn 52%, O 38%"}, {"frequency_cm-1": 162, "symmetry": "Bu (⊥ b)", "relative_intensity": 30, "raman_active": false, "kinetic_energy": "O 56%, Te 32%"}, {"frequency_cm-1": 170, "symmetry": "Bg", "relative_intensity": null, "raman_active": true, "kinetic_energy": "O 43%, Te 36%, Zn 20%"}, {"frequency_cm-1": 179, "symmetry": "Ag", "relative_intensity": null, "raman_active": true, "kinetic_energy": "Zn 61%, O 29%"}, {"frequency_cm-1": 184, "symmetry": "Ag", "relative_intensity": null, "raman_active": true, "kinetic_energy": "Te 46%, Zn 30%, O 25%"}, {"frequency_cm-1": 191, "symmetry": "Ag", "relative_intensity": null, "raman_active": true, "kinetic_energy": "Te 70%, O 18%"}, {"frequency_cm-1": 191, "symmetry": "Au (∥ b)", "relative_intensity": 6, "raman_active": false, "kinetic_energy": "Zn 41%, Te 39%, O 20%"}, {"frequency_cm-1": 207, "symmetry": "Bu (⊥ b)", "relative_intensity": 100, "raman_active": false, "kinetic_energy": "O 49%, Zn 26%, Te 25%"}, {"frequency_cm-1": 216, "symmetry": "Au (∥ b)", "relative_intensity": 4, "raman_active": false, "kinetic_energy": "O 84%"}, {"frequency_cm-1": 218, "symmetry": "Bg", "relative_intensity": null, "raman_active": true, "kinetic_energy": "Zn 68%, Te 21%"}, {"frequency_cm-1": 223, "symmetry": "Au (∥ b)", "relative_intensity": 1, "raman_active": false, "kinetic_energy": "Zn 41%, O 32%, Te 27%"}, {"frequency_cm-1": 236, "symmetry": "Ag", "relative_intensity": null, "raman_active": true, "kinetic_energy": "O 58%, Zn 28%"}, {"frequency_cm-1": 238, "symmetry": "Bg", "relative_intensity": null, "raman_active": true, "kinetic_energy": "Zn 46%, Te 41%"}, {"frequency_cm-1": 241, "symmetry": "Bu (⊥ b)", "relative_intensity": 12, "raman_active": false, "kinetic_energy": "Zn 54%, Te 30%, O 16%"}, {"frequency_cm-1": 243, "symmetry": "Bg", "relative_intensity": null, "raman_active": true, "kinetic_energy": "O 71%, Te 23%"}, {"frequency_cm-1": 249, "symmetry": "Bu (⊥ b)", "relative_intensity": 53, "raman_active": false, "kinetic_energy": "O 47%, Zn 43%", "motion": "stretches Zn–O"}, {"frequency_cm-1": 259, "symmetry": "Ag", "relative_intensity": null, "raman_active": true, "kinetic_energy": "O 69%, Zn 19%"}, {"frequency_cm-1": 277, "symmetry": "Bu (⊥ b)", "relative_intensity": 12, "raman_active": false, "kinetic_energy": "O 84%"}, {"frequency_cm-1": 283, "symmetry": "Au (∥ b)", "relative_intensity": 12, "raman_active": false, "kinetic_energy": "O 80%"}, {"frequency_cm-1": 285, "symmetry": "Bg", "relative_intensity": null, "raman_active": true, "kinetic_energy": "O 81%, Te 15%"}, {"frequency_cm-1": 287, "symmetry": "Ag", "relative_intensity": null, "raman_active": true, "kinetic_energy": "O 90%"}, {"frequency_cm-1": 300, "symmetry": "Ag", "relative_intensity": null, "raman_active": true, "kinetic_energy": "O 80%"}, {"frequency_cm-1": 301, "symmetry": "Bg", "relative_intensity": null, "raman_active": true, "kinetic_energy": "O 81%, Te 15%"}, {"frequency_cm-1": 331, "symmetry": "Au (∥ b)", "relative_intensity": 0, "raman_active": false, "kinetic_energy": "O 93%"}, {"frequency_cm-1": 341, "symmetry": "Bg", "relative_intensity": null, "raman_active": true, "kinetic_energy": "O 81%, Te 16%", "motion": "stretches Zn–O and Te–O"}, {"frequency_cm-1": 344, "symmetry": "Ag", "relative_intensity": null, "raman_active": true, "kinetic_energy": "O 91%", "motion": "stretches Zn–O"}, {"frequency_cm-1": 344, "symmetry": "Bu (⊥ b)", "relative_intensity": 31, "raman_active": false, "kinetic_energy": "O 91%"}, {"frequency_cm-1": 384, "symmetry": "Au (∥ b)", "relative_intensity": 0, "raman_active": false, "kinetic_energy": "O 92%", "motion": "stretches Zn–O"}, {"frequency_cm-1": 390, "symmetry": "Au (∥ b)", "relative_intensity": 22, "raman_active": false, "kinetic_energy": "O 92%", "motion": "stretches Zn–O"}, {"frequency_cm-1": 403, "symmetry": "Bu (⊥ b)", "relative_intensity": 10, "raman_active": false, "kinetic_energy": "O 87%", "motion": "stretches Zn–O"}, {"frequency_cm-1": 411, "symmetry": "Ag", "relative_intensity": null, "raman_active": true, "kinetic_energy": "O 91%"}, {"frequency_cm-1": 421, "symmetry": "Bg", "relative_intensity": null, "raman_active": true, "kinetic_energy": "O 88%", "motion": "stretches Zn–O"}, {"frequency_cm-1": 452, "symmetry": "Bu (⊥ b)", "relative_intensity": 36, "raman_active": false, "kinetic_energy": "O 86%", "motion": "stretches Zn–O"}, {"frequency_cm-1": 479, "symmetry": "Au (∥ b)", "relative_intensity": 28, "raman_active": false, "kinetic_energy": "O 94%", "motion": "stretches Zn–O"}, {"frequency_cm-1": 484, "symmetry": "Ag", "relative_intensity": null, "raman_active": true, "kinetic_energy": "O 96%", "motion": "stretches Zn–O"}, {"frequency_cm-1": 498, "symmetry": "Au (∥ b)", "relative_intensity": 27, "raman_active": false, "kinetic_energy": "O 91%", "motion": "stretches Zn–O"}, {"frequency_cm-1": 510, "symmetry": "Bg", "relative_intensity": null, "raman_active": true, "kinetic_energy": "O 95%", "motion": "stretches Zn–O"}, {"frequency_cm-1": 521, "symmetry": "Bu (⊥ b)", "relative_intensity": 33, "raman_active": false, "kinetic_energy": "O 95%", "motion": "stretches Zn–O and Te–O"}, {"frequency_cm-1": 533, "symmetry": "Ag", "relative_intensity": null, "raman_active": true, "kinetic_energy": "O 96%", "motion": "stretches Zn–O"}, {"frequency_cm-1": 537, "symmetry": "Bu (⊥ b)", "relative_intensity": 53, "raman_active": false, "kinetic_energy": "O 97%", "motion": "stretches Te–O"}, {"frequency_cm-1": 545, "symmetry": "Bg", "relative_intensity": null, "raman_active": true, "kinetic_energy": "O 96%", "motion": "stretches Zn–O"}, {"frequency_cm-1": 574, "symmetry": "Bg", "relative_intensity": null, "raman_active": true, "kinetic_energy": "O 96%", "motion": "stretches Te–O"}, {"frequency_cm-1": 593, "symmetry": "Au (∥ b)", "relative_intensity": 2, "raman_active": false, "kinetic_energy": "O 94%", "motion": "stretches Te–O"}, {"frequency_cm-1": 632, "symmetry": "Ag", "relative_intensity": null, "raman_active": true, "kinetic_energy": "O 97%", "motion": "stretches Te–O"}, {"frequency_cm-1": 637, "symmetry": "Bg", "relative_intensity": null, "raman_active": true, "kinetic_energy": "O 93%", "motion": "stretches Te–O"}, {"frequency_cm-1": 640, "symmetry": "Bu (⊥ b)", "relative_intensity": 13, "raman_active": false, "kinetic_energy": "O 90%", "motion": "stretches Te–O"}, {"frequency_cm-1": 640, "symmetry": "Ag", "relative_intensity": null, "raman_active": true, "kinetic_energy": "O 94%", "motion": "stretches Te–O"}, {"frequency_cm-1": 670, "symmetry": "Au (∥ b)", "relative_intensity": 16, "raman_active": false, "kinetic_energy": "O 93%", "motion": "stretches Te–O"}, {"frequency_cm-1": 686, "symmetry": "Bg", "relative_intensity": null, "raman_active": true, "kinetic_energy": "O 93%", "motion": "stretches Te–O"}, {"frequency_cm-1": 689, "symmetry": "Bu (⊥ b)", "relative_intensity": 78, "raman_active": false, "kinetic_energy": "O 92%", "motion": "stretches Te–O"}, {"frequency_cm-1": 718, "symmetry": "Ag", "relative_intensity": null, "raman_active": true, "kinetic_energy": "O 93%", "motion": "stretches Te–O"}, {"frequency_cm-1": 720, "symmetry": "Bu (⊥ b)", "relative_intensity": 4, "raman_active": false, "kinetic_energy": "O 92%", "motion": "stretches Te–O"}, {"frequency_cm-1": 737, "symmetry": "Au (∥ b)", "relative_intensity": 11, "raman_active": false, "kinetic_energy": "O 93%", "motion": "stretches Te–O"}, {"frequency_cm-1": 743, "symmetry": "Ag", "relative_intensity": null, "raman_active": true, "kinetic_energy": "O 93%", "motion": "stretches Te–O"}, {"frequency_cm-1": 745, "symmetry": "Au (∥ b)", "relative_intensity": 5, "raman_active": false, "kinetic_energy": "O 93%", "motion": "stretches Te–O"}, {"frequency_cm-1": 751, "symmetry": "Bg", "relative_intensity": null, "raman_active": true, "kinetic_energy": "O 90%", "motion": "stretches Te–O"}]}, "ground_state": {"method": "r²SCAN", "program": "dft", "energy_above_hull_meV_per_atom": 0, "magnetic_order": "none"}, "notes_on_the_results": {"notes": ["The Born charges, as means over directions and each element's atoms, are 2.45 for Zn, 3.86 for Te and −2.06 for O. A line's dipole needn't follow from the mean Born charges, since their principal values run from 1.40 to 6.43 for Te and from −4.40 to −1.02 for O."]}, "run_times": {"this_property": ["r²SCAN DFPT Γ-point phonons, permittivity and Born charges with their ground state (26 atoms, 24 k-points, further k-points of its own for the field's response): 78 s on 16 vCPUs (Intel Xeon)."]}}